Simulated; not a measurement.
{"formula": "InV6Se8", "space_group": "P-1", "property": "electric field gradients and quadrupole couplings", "method": {"name": "r²SCAN", "program": "dft", "known_error": "In our tests on 74 crystals, none a known magnet or with a U, 83 quadrupole couplings lay typically 10% from the measured ones, but small ones can be far off, and in four salts with nearly degenerate d orbitals Fe's Mössbauer splittings were mostly 1.6 to 3 times too large."}, "notes": ["The gradients are for atoms at rest. Vzz is the tensor's principal value of largest size. A coupling is the size of eQVzz/h, for the isotope's tabulated quadrupole moment Q (Stone, IAEA, INDC(NDS)-0833, 2021). A site's number counts its element's sites in the structure's order.", "Spin–orbit coupling is left out, which can move the gradients at and beside In. In our tests it moved some heavy elements' by next to nothing, and Bi's in Bi₂Se₃ by over half.", "The gradients are those of the magnetic state, whose order, uneven filling of the orbitals or slight distortion can give a site a gradient or an asymmetry that the structure's symmetry forbids. Where it makes a site's atoms differ, the largest is given. An NQR line leaves out the hyperfine field of that order, which would split it.", "The remaining notes are on the crystal's structure and ground state.", "A non-collinear magnetic order, of which none was calculated, may be lower.", "r²SCAN can choose the wrong magnetic order, or give one to a crystal that really has none."], "caution": "The crystal's structure or ground state is in some doubt; see the notes after the results.", "values": {"sites": {"In": {"Vzz_1e21_V_per_m2": 1.8, "asymmetry": 0.5, "Vzz_axis": "towards a neighbouring In", "isotope": "115In", "quadrupole_coupling_size_MHz": 33.6, "highest_NQR_line_MHz": 5.49}, "V1": {"Vzz_1e21_V_per_m2": -3.84, "asymmetry": 0.5, "isotope": "51V", "quadrupole_coupling_size_MHz": 4.82, "highest_NQR_line_MHz": 1.01}, "V2": {"Vzz_1e21_V_per_m2": -3.81, "asymmetry": 0.28, "isotope": "51V", "quadrupole_coupling_size_MHz": 4.79, "highest_NQR_line_MHz": 1.02}, "V3": {"Vzz_1e21_V_per_m2": -3.6, "asymmetry": 0.55, "isotope": "51V", "quadrupole_coupling_size_MHz": 4.53, "highest_NQR_line_MHz": 0.94}, "Se1": {"Vzz_1e21_V_per_m2": -5.67, "asymmetry": 0.5}, "Se2": {"Vzz_1e21_V_per_m2": -6.16, "asymmetry": 0.64}, "Se3": {"Vzz_1e21_V_per_m2": 7.22, "asymmetry": 0.21}, "Se4": {"Vzz_1e21_V_per_m2": -6.03, "asymmetry": 0.6}}}, "structure": {"cell": {"a": 3.666, "b": 9.735, "c": 9.784, "alpha": 119.62, "beta": 90.22, "gamma": 90.6}, "sites": [["In", "1a", 0, 0, 0], ["V", "2i", 0.2392, 0.49, 0.3609], ["V", "2i", 0.243, 0.6373, 0.124], ["V", "2i", 0.2586, 0.8734, 0.5162], ["Se", "2i", 0.2468, 0.9518, 0.3018], ["Se", "2i", 0.2515, 0.3472, 0.0471], ["Se", "2i", 0.2536, 0.3317, 0.6671], ["Se", "2i", 0.2563, 0.6968, 0.6523]], "relaxed_in": "r²SCAN", "starting_structure": "a calculated one, made by putting other elements into a structure from the Materials Project or the Crystallography Open Database and relaxing it with the learned potential PET-OMat"}, "ground_state": {"method": "r²SCAN", "program": "dft", "energy_above_hull_meV_per_atom": 53, "magnetic_order": "antiferromagnetic"}, "notes_on_the_results": {"notes": ["By Löwdin's projections, In's p orbital along the axis of Vzz holds 0.32 electrons, and the two across it 0.33 each on average. These counts move charge from anions to cations, so they compare only between sites with like neighbours, and to about 0.03 electron. In our tests an imbalance of under 0.2 electron followed the gradient poorly.", "The remaining notes are on the crystal's structure and ground state.", "The crystal's relaxation began in space group P-6 with 15 atoms in the primitive cell, and didn't keep that symmetry.", "Calculated moments can open a gap as narrow as this crystal's in one that is really a metal, as r²SCAN's do in TaSe₂, though a real gap may also be wider."]}, "run_times": {"this_property": ["r²SCAN single point with electric field gradients (30 atoms, 72 k-points, spin-polarised): 88 s on 16 vCPUs (AMD EPYC).", "r²SCAN single point (30 atoms, 72 k-points, spin-polarised): 2.5 min on 16 vCPUs (AMD EPYC).", "Together these used 63 vCPU-minutes."]}}